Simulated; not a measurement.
{"formula": "LiTl2MnF6", "space_group": "I4/mmm", "property": "band gap", "method": {"name": "HSE06, without phonons or spin–orbit coupling, but for the values that name the coupling", "program": "dft", "known_error": "In our tests on 44 magnetic insulators of 3d metals, HSE06 missed the measured gap, mostly an edge of absorption, by 0.7 eV on average, and was usually too wide."}, "notes": ["Excitations within a partly filled d shell can absorb light far below this gap.", "That is with the moments along c, and is only an estimate, since a magnet's band edges may be other states in the two methods.", "Coordinates of k are in the reciprocal axes of the conventional cell.", "The remaining notes are on the crystal's structure and ground state.", "r²SCAN+U can choose the wrong magnetic order, or give one to a crystal that really has none."], "caution": "The crystal's structure or ground state is in some doubt; see the notes after the results.", "values": {"band_gap_eV": 3.04, "gap_type": "direct", "valence_top_at": "zone-boundary point k = (0.5, 0.5, 0)", "conduction_bottom_at": "zone-boundary point k = (0.5, 0.5, 0)", "least_direct_gap_eV": 3.04, "band_gap_with_spin_orbit_eV": 3.04, "sizes_of_the_largest_moments_within_atomic_spheres_μB": {"Mn": 3.31}}, "structure": {"cell": {"a": 5.847, "c": 8.262}, "sites": [["Li", "2a", 0, 0, 0], ["Tl", "4d", 0, 0.5, 0.25], ["Mn", "2b", 0, 0, 0.5], ["F", "4e", 0, 0, 0.2396], ["F", "8h", 0.2734, 0.2734, 0]], "relaxed_in": "r²SCAN+U (U = 1.7 eV on Mn)", "starting_structure": "a calculated one from the Open Quantum Materials Database"}, "ground_state": {"method": "r²SCAN+U", "program": "dft", "energy_above_hull_meV_per_atom": 10, "band_gap_eV": 1.8, "band_gap_with_spin_orbit_eV": 1.8, "magnetic_order": "ferromagnetic", "kind_of_order_is_decided_in_this_method": false}, "notes_on_the_results": {"notes": ["Both edges belong to the majority spin.", "Spin–orbit coupling doesn't change the gap in r²SCAN+U on this structure, and so is taken not to change HSE06's.", "The remaining notes are on the crystal's structure and ground state.", "The magnetic order is undecided, since the lowest states are too close to rank with confidence.", "The gap depends on the order: in r²SCAN+U and on the same k-points, another state, with opposed spins and no net moment, has a gap that is 0.20 eV wider."]}, "run_times": {"this_property": ["HSE06 single point with band energies (10 atoms, 75 k-points, bands at 6 k-points, spin-polarised): 27 s on 16 vCPUs (Intel Xeon)."]}}